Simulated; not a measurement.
{"formula": "Hf2CuAu", "space_group": "P4mm", "property": "electric field gradients and quadrupole couplings", "method": {"name": "r²SCAN", "program": "dft", "known_error": "These runs use's own PAW data, which differ from the ground state's."}, "notes": ["The gradients are for atoms at rest. Vzz is the tensor's principal value of largest size. A coupling is the size of eQVzz/h, for the isotope's tabulated quadrupole moment Q (Stone, IAEA, INDC(NDS)-0833, 2021). A site's number counts its element's sites in the structure's order.", "Spin–orbit coupling is left out, which can move the gradients at and beside Hf and Au. In our tests it moved some heavy elements' by next to nothing, and Bi's in Bi₂Se₃ by over half."], "caution": "Some of these results are doubtful; see the notes after them.", "structure": {"cell": {"a": 3.376, "c": 6.326}, "sites": [["Hf", "1a", 0, 0, 0], ["Hf", "1b", 0.5, 0.5, 0.303], ["Cu", "1a", 0, 0, 0.5294], ["Au", "1b", 0.5, 0.5, 0.7541]], "relaxed_in": "r²SCAN", "starting_structure": "a calculated one from the Open Quantum Materials Database"}, "values": {"sites": {"Hf1": {"Vzz_1e21_V_per_m2": 12.6, "asymmetry": 0.0, "isotope": "177Hf", "quadrupole_coupling_size_MHz": 1024, "highest_NQR_line_MHz": 219}, "Hf2": {"Vzz_1e21_V_per_m2": 11.3, "asymmetry": 0.0, "isotope": "177Hf", "quadrupole_coupling_size_MHz": 918, "highest_NQR_line_MHz": 197}, "Cu": {"Vzz_1e21_V_per_m2": -2.0, "asymmetry": 0.0, "isotope": "63Cu", "quadrupole_coupling_size_MHz": 10.7, "highest_NQR_line_MHz": 5.33}, "Au": {"Vzz_1e21_V_per_m2": -13.9, "asymmetry": 0.0, "Vzz_axis": "along c (towards a neighbouring Hf)", "isotope": "197Au", "quadrupole_coupling_size_MHz": 184, "highest_NQR_line_MHz": 91.9}}}, "ground_state": {"method": "r²SCAN", "program": "dft", "energy_above_hull_meV_per_atom": 17, "magnetic_order": "none"}, "notes_on_the_results": {"notes": ["By Löwdin's projections in the DFT code, Au's d orbitals hold 9.55 electrons, and dxy + dx²−y² − (dxz + dyz)/2 − dz² is +0.05, with z along the axis of Vzz. These counts move charge from anions to cations, so they compare only between sites with like neighbours, and to about 0.03 electron. A positive imbalance makes Vzz more positive, but uneven p orbitals, which aren't counted, often outweigh it.", "The gradient at Au is less sure than the known error says. Those of linear gold(I) were 11 to 38% too small, and those of square-planar gold(III) up to 1.9 mm/s off, most of all where the measured one is near zero.", "At Hf1, Hf2 and Cu, a coarser mesh of k-points may change the gradient by up to a quarter, or by 0.04 × 10²¹ V/m² where it is small."]}, "run_times": {"this_property": ["r²SCAN single point with electric field gradients (4 atoms, 13,824 k-points): 4.6 min on 4 vCPUs (Intel Xeon).", "r²SCAN single point with electric field gradients on a coarser k-mesh as a check (4 atoms, 5,202 k-points): 71 s on 4 vCPUs (Intel Xeon).", "r²SCAN single point (4 atoms, 2,800 k-points): 46 s on 4 vCPUs (AMD EPYC).", "Together these used 26 vCPU-minutes."]}}